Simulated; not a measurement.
{"material": "SrPtSi", "space_group": "P2_13 (198)", "method": "Plane-wave PAW DFT in our DFT code, on a perfect, fully ordered crystal, which may really be disordered, or stable only at another pressure or temperature. The main method, r²SCAN, relaxed it at 0 K within its space group, and searched its primitive cell for a lower electronic or magnetic state. Its Fermi surface is in r²SCAN, PBEsol, LAK (the meta-GGA of Lebeda, Aschebrock and Kümmel), HSE06 and r²SCAN with spin–orbit coupling, all from that structure and any moments, with no further search. Spin–orbit coupling is left out unless it's named. The interpolated bands were cut into sheets at a row of energies, for a thermal mean at 295 K, and Chambers's formula was summed over the electrons' semiclassical orbits on them, without magnetic breakdown. Except in any section on phonons, the scattering isn't calculated. Every state is assumed to have either the same mean free path λ or the same relaxation time, whose size then cancels from the weak-field Hall coefficient.", "definitions": "The Hall tensor R is that of E = (R B) × J, and is negative for electrons. Its mean is a third of its trace. The Hall density is 1/|eR|, from that mean, and counts the carriers only for a single round pocket. ρλ is the resistivity times an equal path, and its mean is that of the mean conductivity. The Hall mobility is the size of the mean R over the mean resistivity, so in an anisotropic metal it mixes directions. It's left out where the anisotropy is extreme, or puts it above the mobility for every choice of axes. The ballistic conductance is per area of the named plane. x lies along a, y in the plane of a and b, and z at right angles to both.", "tests": "Our tests, as shares of a Hall tensor's largest component (or of 0.5e-10 m³/C, if that is more), for assumed scattering: in the main method, finer meshes and sheets moved about 4,000 metals' tensors at 0 K by a median 0.3%, about one in 100 by over 10%, and the worst by 56%. Our own sum over the triangles stands in for the orbits where the usual sheets failed, where ρλ differs over tenfold between directions, or where the tensors at 0 and 295 K lie very far apart. In PBEsol, VASP with BoltzTraP2 repeated 131 cells of up to 8 atoms within a median 2.5% for equal paths and 5% for equal times, though a tenth were over about 20% off, and the worst 73%. The finer settings moved the mean transverse magnetoresistance at 100 T nm by a median 0.3% of itself and up to 20%, where it's over 0.001%. HSE06's k-mesh is twice as coarse as the others', and neither it nor the phonons' meshes were tested.", "lab_check": "Our Hall coefficients missed their lab check, which was fixed beforehand for equal paths. In 15 nonmagnetic compounds at room temperature, two of them silicides and none an aluminide, the main method's differed from the measured ones by a median 59%, with one sign wrong, and 5 of 14 elements' signs were wrong too. For equal times the compounds' differed by 57%, with no sign wrong. With the phonons' own scattering they differed by 39%, with no sign wrong, in the 14 that gave a value. Most of the measurements are of films or were read off figures, and three doubtful ones were left out. Other studies of three of our worst misses, which we looked for only afterwards, differ from those used by up to tenfold and lie nearer to ours, so these figures may overstate our errors up to twofold.", "series": ["Crystals in P2_13 with 4 Pt, 4 Si and 4 X in the primitive cell: Hall coefficients"], "with_the_phonons'_scattering": "Its phonons weren't calculated, so its stability is unchecked too.", "Hall_coefficient_at_295_K_for_assumed_scattering_1e-10_m3_C": {"r²SCAN": {"equal_mean_free_paths": 11.2, "equal_relaxation_times": 11.8}, "PBEsol": {"equal_mean_free_paths": 11.0, "equal_relaxation_times": 11.5}, "LAK": {"equal_mean_free_paths": 11.5, "equal_relaxation_times": 12.2}, "HSE06": {"equal_mean_free_paths": 11.5, "equal_relaxation_times": 11.1}, "r²SCAN with spin–orbit coupling": {"equal_mean_free_paths": 10.9, "equal_relaxation_times": 9.98}}, "its_mean_for_equal_paths": {"sign": "All 5 methods with a value have it positive, though they share that assumption.", "range_across_methods_1e-10_m3_C": 0.6, "as_percent_of_their_mean_size": 5.3}, "from_that_mean": {"r²SCAN": {"sign": "as of holes", "Hall_density_1e22_per_cm3": 0.556, "Hall_density_per_atom": 0.128, "Hall_mobility_for_each_nm_of_path_cm2_V_s": 2.78}, "PBEsol": {"sign": "as of holes", "Hall_density_1e22_per_cm3": 0.568, "Hall_density_per_atom": 0.131, "Hall_mobility_for_each_nm_of_path_cm2_V_s": 2.72}, "LAK": {"sign": "as of holes", "Hall_density_1e22_per_cm3": 0.541, "Hall_density_per_atom": 0.124, "Hall_mobility_for_each_nm_of_path_cm2_V_s": 2.83}, "HSE06": {"sign": "as of holes", "Hall_density_1e22_per_cm3": 0.541, "Hall_density_per_atom": 0.124, "Hall_mobility_for_each_nm_of_path_cm2_V_s": 2.79}, "r²SCAN with spin–orbit coupling": {"sign": "as of holes", "Hall_density_1e22_per_cm3": 0.571, "Hall_density_per_atom": 0.131, "Hall_mobility_for_each_nm_of_path_cm2_V_s": 2.57}}, "by_band_in_r²SCAN_for_equal_paths": {"about": "The bands near the Fermi level, upwards in energy, but for those with next to no part. Two that a screw axis sticks together on a face of the zone count as one.", "bands": [{"percent_of_the_conductivity": 16.1, "part_of_the_mean_Hall_coefficient_1e-10_m3_C": 6.55}, {"percent_of_the_conductivity": 45.1, "part_of_the_mean_Hall_coefficient_1e-10_m3_C": 12.3}, {"percent_of_the_conductivity": 38.8, "part_of_the_mean_Hall_coefficient_1e-10_m3_C": -7.6}]}, "magnetoresistance": {"about": "The rise of the resistivity in a field, in % and to no finer than 0.001, for equal paths. It depends only on the field times the path. A mean is over fields and currents along x, y and z. These values have no lab check.", "transverse_mean": {"r²SCAN": {"100 T nm": 1.0, "1000 T nm": 44.0}, "PBEsol": {"100 T nm": 0.99, "1000 T nm": 44.0}, "LAK": {"100 T nm": 0.99, "1000 T nm": 44.0}, "HSE06": {"100 T nm": 1.1, "1000 T nm": 45.0}, "r²SCAN with spin–orbit coupling": {"100 T nm": 1.2, "1000 T nm": 45.0}}, "longitudinal_mean": {"r²SCAN": {"100 T nm": 0.51, "1000 T nm": 11.0}, "PBEsol": {"100 T nm": 0.48, "1000 T nm": 10.0}, "LAK": {"100 T nm": 0.49, "1000 T nm": 11.0}, "HSE06": {"100 T nm": 0.67, "1000 T nm": 12.0}, "r²SCAN with spin–orbit coupling": {"100 T nm": 0.43, "1000 T nm": 6.8}}}, "Fermi_surface": {"r²SCAN": {"rho_lambda_1e-16_ohm_m2": 40.5, "mean_speed_1e5_m_s": 6.24, "ballistic_conductance_1e15_S_m2": {"(001)": 0.174, "(110)": 0.187, "(111)": 0.194}}, "PBEsol": {"rho_lambda_1e-16_ohm_m2": 40.4, "mean_speed_1e5_m_s": 5.85, "ballistic_conductance_1e15_S_m2": {"(001)": 0.175, "(110)": 0.187, "(111)": 0.194}}, "LAK": {"rho_lambda_1e-16_ohm_m2": 40.7, "mean_speed_1e5_m_s": 6.31, "ballistic_conductance_1e15_S_m2": {"(001)": 0.173, "(110)": 0.186, "(111)": 0.193}}, "HSE06": {"rho_lambda_1e-16_ohm_m2": 41.4, "mean_speed_1e5_m_s": 6.98, "ballistic_conductance_1e15_S_m2": {"(001)": 0.171, "(110)": 0.183, "(111)": 0.19}}, "r²SCAN with spin–orbit coupling": {"rho_lambda_1e-16_ohm_m2": 42.5, "mean_speed_1e5_m_s": 5.85, "ballistic_conductance_1e15_S_m2": {"(001)": 0.164, "(110)": 0.178, "(111)": 0.186}}}, "at_0_K": {"Hall_coefficient_1e-10_m3_C": {"r²SCAN": {"equal_mean_free_paths": 11.3, "equal_relaxation_times": 11.9}, "PBEsol": {"equal_mean_free_paths": 11.1, "equal_relaxation_times": 11.6}, "LAK": {"equal_mean_free_paths": 11.6, "equal_relaxation_times": 12.3}, "HSE06": {"equal_mean_free_paths": 11.6, "equal_relaxation_times": 11.2}, "r²SCAN with spin–orbit coupling": {"equal_mean_free_paths": 11.0, "equal_relaxation_times": 10.1}}, "largest_change_of_a_component_with_finer_meshes_and_sheets_in_r²SCAN": {"equal_mean_free_paths": {"1e-10_m3_C": 0.016, "percent_of_the_largest_component": 0.1}, "equal_relaxation_times": {"1e-10_m3_C": 0.016, "percent_of_the_largest_component": 0.1}}}, "copper_calculated_likewise": {"Hall_coefficient_at_295_K_1e-10_m3_C": {"with_the_phonons'_scattering": {"r²SCAN": -0.399, "PBEsol": -0.389, "RPBE": -0.477}, "equal_mean_free_paths": {"r²SCAN": -0.357, "PBEsol": -0.358, "LAK": -0.35, "HSE06": -0.375}, "equal_relaxation_times": {"r²SCAN": -0.452, "PBEsol": -0.453, "LAK": -0.444, "HSE06": -0.472}}, "transverse_magnetoresistance_at_100_T_nm_percent": {"r²SCAN": 0.027, "PBEsol": 0.027, "LAK": 0.027, "HSE06": 0.028}}, "structure_in_r²SCAN": {"conventional_cell": {"lengths_A": [6.51, 6.51, 6.51], "angles_deg": [90.0, 90.0, 90.0]}, "primitive_vectors_A": [[6.51, 0.0, 0.0], [0.0, 6.51, 0.0], [0.0, 0.0, 6.51]], "fractional_sites": [["Sr", 0.1183, 0.1183, 0.1183], ["Sr", 0.3817, 0.8817, 0.6183], ["Sr", 0.8817, 0.6183, 0.3817], ["Sr", 0.6183, 0.3817, 0.8817], ["Pt", 0.8385, 0.8385, 0.8385], ["Pt", 0.6615, 0.1615, 0.3385], ["Pt", 0.1615, 0.3385, 0.6615], ["Pt", 0.3385, 0.6615, 0.1615], ["Si", 0.4088, 0.4088, 0.4088], ["Si", 0.0912, 0.5912, 0.9088], ["Si", 0.5912, 0.9088, 0.0912], ["Si", 0.9088, 0.0912, 0.5912]]}, "run_times": ["r²SCAN relaxation of the crystal, with a search for lower electronic states, in our DFT code (12 atoms): 256 s on 32 vCPUs (AMD EPYC 9755).", "r²SCAN Fermi sheets at 295 K, with their orbits in a magnetic field, in our DFT code (12 atoms): 107 s on 16 vCPUs (Intel Xeon).", "r²SCAN Fermi sheets at 0 K, with their orbits in a magnetic field, in our DFT code, 2 runs (12 atoms): 20 to 74 s each on 16 vCPUs (AMD EPYC, Intel Xeon).", "PBEsol Fermi sheets at 295 K, with their orbits in a magnetic field, in our DFT code (12 atoms): 35 s on 16 vCPUs (Intel Xeon).", "PBEsol Fermi sheets at 0 K, with their orbits in a magnetic field, in our DFT code (12 atoms): 43 s on 16 vCPUs (Intel Xeon).", "LAK Fermi sheets at 295 K, with their orbits in a magnetic field, in our DFT code (12 atoms): 67 s on 16 vCPUs (Intel Xeon).", "LAK Fermi sheets at 0 K, with their orbits in a magnetic field, in our DFT code (12 atoms): 34 s on 16 vCPUs (AMD EPYC 9755).", "HSE06 Fermi sheets at 295 K, with their orbits in a magnetic field, in our DFT code (12 atoms): 200 s on 16 vCPUs (Intel Xeon).", "HSE06 Fermi sheets at 0 K, with their orbits in a magnetic field, in our DFT code (12 atoms): 160 s on 16 vCPUs (Intel Xeon).", "r²SCAN with spin–orbit coupling Fermi sheets at 295 K, with their orbits in a magnetic field, in our DFT code (12 atoms): 150 s on 16 vCPUs (AMD EPYC).", "r²SCAN with spin–orbit coupling Fermi sheets at 0 K, with their orbits in a magnetic field, in our DFT code (12 atoms): 72 s on 16 vCPUs (AMD EPYC)."]}